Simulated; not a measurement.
{"material": "amorphous SiO₂/largely crystalline HfO₂ with an oxide layer of 75% Ac and 25% Mg", "family": "dipole layers between amorphous silica and largely crystalline hafnia", "design": {"dopant": "Mg", "codopant": "Ac", "share": 75}, "added_cations_1e14_per_cm2": {"Ac": 5.44, "Mg": 1.81}, "method": "Learned potentials made this structure. NEP89 quenched the two films, and PET-MAD relaxed them, and then, with every mass set to 25 u, melted the middle of the stack at 5000 K, held it at 3200 K for 4.5 ps, cooled it to 1400 K in 9 ps and then to 100 K, and relaxed it. r²SCAN at 500 eV (PAW, Γ point, dipole correction) then relaxed it for up to 12 steps, towards 0.12 eV/Å. Atoms tagged 0 stayed where the potentials put them, and those tagged 2 moved as one body. The undoped stacks' and crystalline oxides' values were calculated beforehand in the DFT code, with the same PAW files. A threshold shift is the vacuum step of a blank, which is the same stack with a layer of HfO₂, less this stack's.", "check_against_measurements": "This method missed its check: for six elements, differences between mean shifts were 0.32 V off, where 0.25 was allowed and predicting no change gives 0.44. That supports a large change's direction, and not its size. The other quantities are unchecked. No measured shift was compared for Ac.", "limits": "There is no silicon channel, gate metal or fixed charge, and the layer was put at the interface by hand. The potentials have no explicit long-range electrostatics. PET-MAD's energies favour large dipoles more than r²SCAN's do, so it probably exaggerates differences between layers. The slab's free faces can set its gap. The melt's height is fixed by an assumed volume for each oxide, which the added thickness mostly repeats.", "note": "This is one small glass. Its step scatters from glass to glass by 0.6 to 1.2 V, depending on the layer, so only the mean of many is a prediction. A state's shares are as the DFT code divides it among the atoms, and another division would give other shares.", "zero_of_the_shifts": "The blank only adds HfO₂ to HfO₂, which should shift nothing, yet its vacuum step lies 0.26 ± 0.05 V from that of the stack with no layer, for an unknown cause. So the zero of these shifts is unsure by about that much, and those from the blank were mostly more negative than the measured ones.", "threshold_shift_of_all_cells_V": {"mean": -0.437, "standard_error": 0.076, "cells": 127, "mean_from_the_stack_with_no_layer": -0.168}, "r2SCAN": {"vacuum_step_hafnia_less_silica_eV": -1.376, "slab_gap_eV": 4.0, "highest_filled_state_shares": {"O": 0.95, "Si": 0.0, "Hf": 0.02, "Ac": 0.04, "Mg": 0.0}, "lowest_empty_state_shares": {"O": 0.47, "Si": 0.01, "Hf": 0.48, "Ac": 0.04, "Mg": 0.0}, "threshold_shift_V": -0.3, "largest_force_left_eV_per_angstrom": 0.098, "dopants": {"Ac": {"effective_coordination_number": 5.65, "oxygen_bond_angstrom": 2.527, "share_of_its_oxygens_on_Si": 0.43, "share_of_its_oxygens_on_Hf": 0.71}, "Mg": {"effective_coordination_number": 3.34, "oxygen_bond_angstrom": 1.956, "share_of_its_oxygens_on_Si": 0.71, "share_of_its_oxygens_on_Hf": 0.14}}, "Si_O_Si_bridges": 40, "oxygens_on_one_Si": 16, "O_O_bonds": 0}, "structure_from_the_learned_potentials": {"cell_angstrom": [10.5, 10.5, 30.0], "elements": "O O O O Si O O Si Si Si O O Si O O O O Si Si O O O O O Si Si O Si O O O O O Si Si Si O Si Si Si Si O O O O O O Si O O O O O O O O O O Si Si Si O O Si O O Si O O O Si O O O Hf O O Hf O O O Hf O O Hf O Hf Hf O O O O Hf Hf Hf O O O Hf Hf O O O O O O O Hf Hf Hf Hf O O Hf Hf O O O O Hf O O Hf Hf O Hf O Hf O O O Hf O O O O O O Hf O O O O O Ac O Mg O O O Ac O Ac Ac O O O O O O Ac Ac Mg", "tags": "0100101111100111011011101001101010000000011100100110101000010000011011102121121212222122211211122112222222111111122211111211211212121212222212111111111111111111111", "positions_angstrom": [[6.782, 2.084, 7.736], [7.917, 9.605, 11.291], [2.41, 1.189, 8.533], [6.141, 0.869, 5.496], [1.151, 7.454, 15.742], [6.708, 7.78, 6.764], [4.363, 8.273, 11.618], [0.104, 1.392, 11.719], [9.241, 6.203, 9.415], [4.193, 9.817, 12.117], [5.13, 5.847, 12.548], [4.824, 8.987, 5.617], [7.979, 6.825, 7.182], [5.71, 10.326, 12.521], [4.846, 6.21, 9.97], [10.146, 5.519, 12.792], [10.348, 5.186, 8.418], [2.464, 0.44, 9.966], [8.271, 8.027, 11.469], [9.706, 1.882, 8.138], [3.824, 0.304, 10.83], [6.663, 0.307, 16.691], [9.513, 7.314, 10.666], [5.014, 4.557, 7.933], [6.943, 0.377, 11.566], [10.426, 5.354, 6.802], [1.465, 5.712, 6.35], [7.98, 1.22, 17.108], [2.028, 9.416, 9.642], [2.702, 5.34, 8.628], [10.204, 2.95, 12.047], [10.083, 3.88, 6.246], [8.099, 4.858, 17.189], [9.359, 0.531, 8.972], [7.016, 2.098, 6.123], [4.957, 0.007, 6.224], [5.346, 5.989, 5.674], [6.513, 0.741, 8.593], [1.21, 9.049, 8.256], [5.143, 7.518, 6.284], [9.977, 2.309, 6.592], [8.299, 5.094, 10.086], [1.629, 1.484, 10.962], [1.946, 4.054, 12.823], [9.336, 6.486, 6.307], [7.905, 10.429, 8.611], [6.321, 1.06, 10.183], [2.366, 6.455, 7.501], [0.948, 1.643, 6.257], [3.226, 10.066, 13.329], [7.426, 1.651, 12.405], [7.331, 5.355, 7.372], [0.616, 7.585, 14.188], [8.602, 1.874, 5.783], [4.17, 3.71, 10.317], [1.222, 7.476, 8.046], [6.362, 3.542, 5.723], [3.753, 7.246, 7.147], [2.174, 0.802, 6.937], [5.251, 6.94, 11.368], [5.979, 4.816, 6.652], [10.334, 9.829, 8.532], [5.356, 10.391, 7.822], [4.13, 4.898, 9.249], [1.809, 9.721, 6.909], [2.547, 8.269, 15.79], [0.352, 4.046, 13.069], [3.577, 0.885, 6.116], [9.589, 0.946, 10.52], [10.448, 3.736, 14.607], [9.74, 6.79, 13.719], [8.545, 7.534, 8.502], [7.648, 5.503, 22.677], [4.458, 9.293, 19.296], [2.396, 6.622, 22.974], [2.422, 6.904, 20.906], [0.087, 3.964, 17.948], [9.398, 1.371, 22.975], [9.404, 6.805, 20.766], [7.645, 8.029, 22.485], [2.614, 3.346, 16.6], [4.146, 4.039, 24.074], [4.138, 2.782, 22.491], [5.896, 7.995, 24.437], [2.395, 1.374, 22.975], [3.876, 6.692, 18.533], [5.898, 6.621, 22.969], [4.145, 9.288, 24.072], [2.398, 5.188, 24.504], [4.164, 10.424, 17.03], [0.631, 6.254, 18.855], [0.643, 8.029, 22.488], [7.842, 8.141, 20.276], [0.458, 9.853, 17.8], [4.097, 2.821, 20.348], [5.899, 5.187, 24.498], [0.644, 2.78, 22.493], [9.837, 9.074, 19.471], [5.618, 0.35, 18.628], [5.897, 1.371, 22.974], [9.397, 2.744, 24.446], [2.394, 7.996, 24.443], [5.896, 10.435, 24.5], [2.397, 10.437, 24.502], [4.146, 0.256, 22.682], [7.646, 2.779, 22.49], [8.826, 4.111, 20.081], [9.27, 5.425, 18.76], [7.495, 2.642, 20.412], [1.824, 4.805, 17.781], [4.179, 7.654, 20.328], [2.754, 4.056, 19.427], [1.886, 8.691, 18.704], [0.646, 9.284, 24.073], [7.647, 9.284, 24.071], [9.397, 10.434, 24.502], [6.848, 7.278, 11.248], [2.558, 1.646, 20.91], [6.031, 7.08, 20.744], [2.722, 1.43, 17.15], [1.616, 5.948, 16.099], [7.647, 0.254, 22.684], [3.802, 8.433, 17.334], [8.667, 4.226, 15.311], [9.395, 7.992, 24.44], [0.704, 7.747, 20.201], [8.957, 6.313, 15.064], [7.648, 4.037, 24.07], [5.859, 3.933, 19.985], [9.395, 5.186, 24.5], [7.85, 6.949, 18.628], [0.647, 4.036, 24.077], [5.801, 1.36, 20.684], [5.895, 2.747, 24.442], [7.102, 9.488, 19.046], [0.647, 0.253, 22.683], [0.648, 5.501, 22.684], [2.395, 2.746, 24.447], [9.398, 6.62, 22.971], [4.138, 8.031, 22.488], [9.129, 1.491, 20.859], [4.145, 5.505, 22.683], [4.298, 1.932, 18.526], [9.171, 0.153, 17.189], [7.785, 8.376, 16.658], [1.361, 1.039, 18.5], [1.519, 10.149, 14.174], [1.475, 0.229, 16.093], [4.507, 2.981, 13.12], [7.425, 3.984, 13.838], [3.758, 4.898, 14.299], [5.307, 3.983, 15.838], [5.749, 5.104, 17.841], [0.533, 2.629, 20.094], [8.745, 7.861, 13.027], [5.511, 7.662, 16.637], [7.396, 1.829, 18.505], [0.251, 0.458, 12.976], [10.484, 8.171, 16.633], [8.151, 2.322, 15.966], [6.042, 1.922, 14.492], [6.817, 3.97, 11.447], [3.12, 2.863, 11.706]]}, "structure_after_r2SCAN": {"cell_angstrom": [10.5, 10.5, 30.0], "elements": "O O O O Si O O Si Si Si O O Si O O O O Si Si O O O O O Si Si O Si O O O O O Si Si Si O Si Si Si Si O O O O O O Si O O O O O O O O O O Si Si Si O O Si O O Si O O O Si O O O Hf O O Hf O O O Hf O O Hf O Hf Hf O O O O Hf Hf Hf O O O Hf Hf O O O O O O O Hf Hf Hf Hf O O Hf Hf O O O O Hf O O Hf Hf O Hf O Hf O O O Hf O O O O O O Hf O O O O O Ac O Mg O O O Ac O Ac Ac O O O O O O Ac Ac Mg", "tags": "0100101111100111011011101001101010000000011100100110101000010000011011102121121212222122211211122112222222111111122211111211211212121212222212111111111111111111111", "positions_angstrom": [[6.782, 2.084, 7.736], [7.975, 9.554, 11.278], [2.41, 1.189, 8.533], [6.141, 0.869, 5.496], [1.294, 7.189, 15.61], [6.708, 7.78, 6.764], [4.378, 8.236, 11.565], [0.131, 1.319, 11.696], [9.241, 6.175, 9.414], [4.234, 9.774, 12.066], [5.165, 5.819, 12.525], [4.824, 8.987, 5.617], [7.979, 6.825, 7.182], [5.755, 10.252, 12.474], [4.868, 6.193, 9.95], [10.227, 5.418, 12.665], [10.348, 5.186, 8.418], [2.496, 0.407, 9.95], [8.311, 7.974, 11.459], [9.706, 1.882, 8.138], [3.876, 0.262, 10.778], [6.832, 0.008, 16.519], [9.555, 7.279, 10.647], [5.014, 4.557, 7.933], [6.998, 0.321, 11.549], [10.426, 5.354, 6.802], [1.465, 5.712, 6.35], [8.128, 0.937, 16.952], [2.046, 9.391, 9.628], [2.702, 5.34, 8.628], [10.273, 2.878, 11.986], [10.083, 3.88, 6.246], [8.26, 4.609, 17.091], [9.359, 0.531, 8.972], [7.016, 2.098, 6.123], [4.957, 0.007, 6.224], [5.346, 5.989, 5.674], [6.513, 0.741, 8.593], [1.21, 9.049, 8.256], [5.143, 7.518, 6.284], [9.977, 2.309, 6.592], [8.29, 5.078, 10.061], [1.665, 1.406, 10.968], [2.038, 3.992, 12.751], [9.336, 6.486, 6.307], [7.905, 10.429, 8.611], [6.338, 1.03, 10.187], [2.366, 6.455, 7.501], [0.948, 1.643, 6.257], [3.274, 10.04, 13.281], [7.508, 1.562, 12.399], [7.331, 5.355, 7.372], [0.725, 7.418, 14.074], [8.602, 1.874, 5.783], [4.175, 3.681, 10.272], [1.222, 7.476, 8.046], [6.362, 3.542, 5.723], [3.753, 7.246, 7.147], [2.174, 0.802, 6.937], [5.283, 6.909, 11.352], [5.979, 4.816, 6.652], [10.334, 9.829, 8.532], [5.356, 10.391, 7.822], [4.13, 4.898, 9.249], [1.809, 9.721, 6.909], [2.746, 7.902, 15.64], [0.448, 3.965, 12.982], [3.577, 0.885, 6.116], [9.602, 0.912, 10.507], [10.554, 3.618, 14.509], [9.824, 6.652, 13.626], [8.545, 7.534, 8.502], [7.788, 5.155, 22.536], [4.611, 8.968, 19.159], [2.536, 6.274, 22.833], [2.561, 6.583, 20.78], [0.265, 3.696, 17.864], [9.538, 1.022, 22.834], [9.562, 6.469, 20.633], [7.785, 7.681, 22.344], [2.721, 3.06, 16.472], [4.286, 3.69, 23.933], [4.278, 2.434, 22.35], [6.036, 7.647, 24.296], [2.535, 1.025, 22.834], [3.935, 6.365, 18.392], [6.038, 6.273, 22.828], [4.285, 8.939, 23.931], [2.538, 4.84, 24.362], [4.318, 10.119, 16.891], [0.787, 5.985, 18.707], [0.783, 7.68, 22.346], [8.014, 7.843, 20.116], [0.605, 9.584, 17.696], [4.237, 2.472, 20.201], [6.039, 4.838, 24.356], [0.784, 2.431, 22.352], [9.961, 8.768, 19.367], [5.771, 0.034, 18.47], [6.037, 1.023, 22.832], [9.537, 2.395, 24.304], [2.534, 7.647, 24.302], [6.036, 10.087, 24.359], [2.537, 10.089, 24.36], [4.286, -0.092, 22.54], [7.786, 2.431, 22.348], [8.931, 3.782, 19.936], [9.434, 5.127, 18.656], [7.632, 2.3, 20.269], [1.998, 4.544, 17.662], [4.314, 7.332, 20.175], [2.91, 3.73, 19.306], [2.031, 8.42, 18.608], [0.786, 8.936, 23.931], [7.787, 8.935, 23.929], [9.537, 10.086, 24.361], [6.876, 7.257, 11.242], [2.712, 1.287, 20.787], [6.157, 6.749, 20.586], [2.878, 1.144, 16.995], [1.688, 5.655, 15.95], [7.787, -0.094, 22.542], [3.954, 8.135, 17.197], [8.765, 4.008, 15.22], [9.535, 7.644, 24.299], [0.859, 7.447, 20.057], [9.071, 6.127, 14.967], [7.788, 3.689, 23.929], [5.986, 3.581, 19.956], [9.535, 4.838, 24.358], [8.022, 6.671, 18.502], [0.787, 3.687, 23.935], [5.942, 1.003, 20.549], [6.035, 2.398, 24.3], [7.24, 9.19, 18.924], [0.787, -0.096, 22.541], [0.788, 5.153, 22.542], [2.535, 2.398, 24.306], [9.538, 6.272, 22.829], [4.278, 7.683, 22.346], [9.263, 1.15, 20.737], [4.285, 5.157, 22.541], [4.448, 1.624, 18.377], [9.33, -0.117, 17.079], [7.95, 8.077, 16.467], [1.548, 0.751, 18.357], [1.534, 9.991, 14.046], [1.624, -0.101, 15.981], [4.627, 2.899, 13.025], [7.467, 3.868, 13.815], [3.847, 4.792, 14.302], [5.404, 3.77, 15.821], [5.92, 4.857, 17.828], [0.68, 2.315, 19.954], [8.806, 7.763, 13.013], [5.656, 7.358, 16.56], [7.524, 1.529, 18.353], [0.247, 0.339, 12.919], [10.665, 7.917, 16.532], [8.318, 2.068, 15.838], [6.094, 1.768, 14.464], [6.778, 3.894, 11.452], [3.198, 2.795, 11.676]]}, "run_times": ["melt and quench of 2 cells with the learned potential PET-MAD, 64 runs (163 atoms): 2,132 to 4,833 s each on 4 vCPUs (AMD EPYC, Intel Xeon).", "r²SCAN relaxation, 127 runs (163 atoms): 269 to 2,180 s each on 16 vCPUs (AMD EPYC, Intel Xeon).", "HSE06 single point, 4 runs (163 atoms): 701 to 1,604 s each on 16 vCPUs (AMD EPYC, Intel Xeon)."]}